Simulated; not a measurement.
{"formula": "CuInGeSe4", "space_group": "I-4", "property": "Seebeck coefficient against doping and temperature", "of": {"carriers": "holes"}, "method": {"name": "Boltzmann equation at a constant relaxation time, on HSE06's bands with spin–orbit coupling, as our own script fitted them to its levels and r²SCAN's", "program": "The DFT code and BoltzTraP2 26.3.1", "known_error": "In our tests on 16 doped crystals with gaps under 1 eV in r²SCAN, it missed 66 measured coefficients by 20 μV/K in the median, and nine in ten by under 70."}, "notes": ["BoltzTraP2 interpolated the bands from 165 k-points that symmetry leaves distinct, and misses further points near the edges by about 2 meV.", "Each mass is that of one parabolic band with as many holes and the same conductivity or Seebeck coefficient.", "The values without an axis are for grains of all orientations side by side.", "While one sign of carrier conducts, the coefficient depends on how the relaxation time changes with energy, and not on its length. The second set of values has scattering in proportion to the density of states, which in doped crystals missed measurements by more, nearly always falling short, and sometimes had the wrong sign.", "Doping only moves the Fermi level in the static crystal's bands, which is crude at 10²¹ per cm³. Phonon drag and polarons are left out, and whether the crystal can be so doped or so heated isn't calculated.", "The remaining notes are on the crystal's structure and ground state.", "r²SCAN+rVV10 puts Cu's and Ag's filled d levels too high, so such a compound's gap is typically 0.6 to 1.1 eV too narrow, and can close."], "caution": "Some of these results are doubtful; see the notes after them.", "values": {"net_doping_per_cm3": [1e+18, 1e+19, 1e+20, 1e+21], "seebeck_coefficient_microvolt_per_K": {"300 K": [445, 265, 147, 71], "600 K": [633, 438, 262, 126], "900 K": [722, 524, 333, 164]}, "seebeck_coefficient_with_scattering_by_density_of_states_microvolt_per_K": {"300 K": [316, 136, 42, 26], "600 K": [469, 276, 117, 42], "900 K": [569, 372, 190, 67]}, "seebeck_coefficient_by_axis_microvolt_per_K": {"a": {"300 K": [437, 258, 145, 67], "600 K": [625, 430, 256, 118], "900 K": [713, 516, 325, 156]}, "c": {"300 K": [469, 286, 152, 81], "600 K": [651, 456, 277, 141], "900 K": [741, 543, 351, 179]}}, "conductivity_over_relaxation_time_1e18_per_ohm_m_s": {"300 K": [0.04, 0.37, 3.0, 26], "600 K": [0.03, 0.29, 2.8, 24], "900 K": [0.025, 0.25, 2.4, 21]}, "conductivity_over_relaxation_time_by_axis_1e18_per_ohm_m_s": {"a": {"300 K": [0.045, 0.42, 3.2, 27], "600 K": [0.032, 0.31, 2.9, 24], "900 K": [0.025, 0.25, 2.4, 21]}, "c": {"300 K": [0.03, 0.29, 2.6, 25], "600 K": [0.026, 0.26, 2.5, 24], "900 K": [0.023, 0.23, 2.3, 22]}}, "undoped_seebeck_coefficient_microvolt_per_K": {"900 K": -598}, "undoped_seebeck_coefficient_with_scattering_by_density_of_states_microvolt_per_K": {"900 K": -909}, "undoped_seebeck_coefficient_by_axis_microvolt_per_K": {"a": {"900 K": -644}, "c": {"900 K": -452}}, "undoped_conductivity_over_relaxation_time_1e18_per_ohm_m_s": {"900 K": 0.00017}, "undoped_conductivity_over_relaxation_time_by_axis_1e18_per_ohm_m_s": {"a": {"900 K": 0.0002}, "c": {"900 K": 0.00012}}, "undoped_carriers_of_each_sign_per_cm3": {"900 K": 1300000000000000.0}, "fermi_level_below_the_valence_band_top_eV": {"300 K": [-0.06, 0.0, 0.09, 0.24], "600 K": [-0.21, -0.09, 0.04, 0.22], "900 K": [-0.4, -0.22, -0.04, 0.18]}, "conductivity_mass_in_electron_masses": {"300 K": [0.7, 0.75, 0.94, 1.1], "600 K": [0.95, 0.96, 1.0, 1.2], "900 K": [1.1, 1.1, 1.2, 1.3]}, "seebeck_mass_in_electron_masses": {"300 K": [0.68, 0.77, 1.3, 2.5], "600 K": [1.5, 1.5, 1.7, 2.4], "900 K": [2.0, 2.0, 2.0, 2.3]}, "highest_power_factor_over_relaxation_time_1e10_W_per_m_K2_s": {"300 K": 14, "600 K": 38, "900 K": 57}, "doping_at_that_power_factor_per_cm3": {"300 K": 9e+20, "600 K": 1e+21, "900 K": 1e+21}, "seebeck_coefficient_at_that_power_factor_microvolt_per_K": {"300 K": 77, "600 K": 126, "900 K": 164}, "with_a_coefficient_of_at_least_100_microvolt_per_K": {"highest_power_factor_over_relaxation_time_1e10_W_per_m_K2_s": {"300 K": 12}, "doping_at_that_power_factor_per_cm3": {"300 K": 4e+20}, "seebeck_coefficient_at_that_power_factor_microvolt_per_K": {"300 K": 100}}, "gap_of_these_bands_eV": 1.64}, "structure": {"cell": {"a": 5.744, "c": 10.655}, "sites": [["Cu", "2a", 0, 0, 0], ["In", "2b", 0, 0, 0.5], ["Ge", "2c", 0, 0.5, 0.25], ["Se", "8g", 0.2372, 0.232, 0.137]], "relaxed_in": "r²SCAN+rVV10", "starting_structure": "a calculated one from the Materials Project"}, "ground_state": {"method": "r²SCAN+rVV10", "program": "dft", "energy_above_hull_meV_per_atom": 0, "magnetic_order": "none"}, "notes_on_the_results": {"notes": ["The bands are r²SCAN's, corrected by a fit to HSE06's own levels at 36 k-points. Near the edges the fit misses a point that is left out of it by about 4 meV, on average.", "The bands have a gap of 1.64 eV, against a gap of 1.00 eV in r²SCAN with spin–orbit coupling.", "Within 0.3 eV of their top, the valence bands have maxima at Γ (one valley) and at Γ (one valley, 0.10 eV lower).", "The undoped values hang on the gap, and the coefficient above all on the assumption that electrons and holes have the same relaxation time. At 900 K they hold only for a perfect crystal, since a real one's defects can outnumber so few carriers. At 900 K the coefficient can be tens of μV/K off, since the sums count no state over 18 kT from the Fermi level. At 300 and 600 K the gap is too wide for the sums to give them.", "The highest power factor is sought among the dopings of 10¹⁷ to 10²¹ per cm³ that give the coefficient the carriers' own sign, and leave the Fermi level within 0.5 eV of the gap. At 600 and 900 K it is still rising at one of those limits. At 300 K its coefficient is under 100 μV/K in size, so the carriers' own conduction of heat would leave a poor thermoelectric."]}, "run_times": {"this_property": ["r²SCAN single point, 2 runs (7 atoms): 8 s (4×4×4 k-mesh) and 12 s (245 k-points) on 4 vCPUs (AMD EPYC).", "r²SCAN single point with band energies, 2 runs (7 atoms, 4×4×4 k-mesh): 7 s (bands at 3 k-points) and 14 s (bands at 62 k-points) on 4 vCPUs (AMD EPYC).", "r²SCAN+SOC single point with band energies, 3 runs (7 atoms, 4×4×4 k-mesh): from 14 s (bands at 39 k-points) to 26 s (bands at 98 k-points) on 16 vCPUs (AMD EPYC), summing to 58 s.", "r²SCAN+SOC single point with band energies, 3 runs (7 atoms, 4×4×4 k-mesh): from 20 s (bands at 6 k-points) to 44 s (bands at 14 k-points) on 4 vCPUs (AMD EPYC), summing to 98 s.", "Gaussian-process model of a hybrid's correction to the bands, 3 runs: 1 to 2 s each on 4 vCPUs (AMD EPYC), summing to 5 s.", "HSE06+SOC single point with band energies, 2 runs (7 atoms, 3×3×3 k-mesh, light settings): 1.8 min (bands at 18 k-points) and 1.9 min (bands at 12 k-points) on 16 vCPUs (AMD EPYC).", "BoltzTraP2, band interpolation and Boltzmann transport (7 atoms, 10 bands, 165 irreducible k-points): 15 s on 4 vCPUs (AMD EPYC).", "BoltzTraP2, band interpolation and search for valleys (7 atoms, 10 bands, 165 irreducible k-points): 12 s on 4 vCPUs (AMD EPYC).", "Together these used 85 vCPU-minutes."]}}